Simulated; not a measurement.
{"formula": "In2GaPuBr6", "space_group": "R3", "property": "relaxed structure and formation energy", "method": {"name": "r²SCAN+rVV10", "program": "dft", "known_error": "On compounds of Pa to Cm in our tests, with or without rVV10, it missed over 50 measured formation enthalpies by 0.07 to 0.08 eV per atom and 147 volumes by 2.2% on average."}, "notes": ["A learned potential took the relaxation's first steps, and DFT finished it. No distortion of lower symmetry was looked for, except any that an order of spins or orbitals brings, so the crystal may be unstable against one.", "The values with spin–orbit coupling rest on a further run, with no atom moved and the spins started along c. All the others leave it out. With Pa to Cm we haven't tested the coupling's effect on the formation energy against measurement, and it can differ much between functionals and between programs.", "The hull is built from a list of measured and predicted phases of these elements, in the same method. Most of those were relaxed by a learned potential and then loosely by DFT, which in a few left the potential's cell as it was.", "In our tests the cohesive energies of Th to Cm missed by up to 1 eV per atom.", "The density takes Pu's mass number as 244.", "A label such as In1 counts that element's sites, in the structure's order.", "Our list of phases has no other structure of this formula, so none was compared.", "A partly filled 5f shell has several states in r²SCAN, and a calculation can end in one that is up to 0.1 eV per atom above the lowest, with another gap and another ranking of the magnetic orders.", "The moments on plutonium are the spins alone, without the orbital moment, which opposes the spin and is usually as large or larger. The real moments on plutonium, and their order, may be quite different, or they may vanish. With five 5f electrons plutonium's real moment is about 1 μB at most, and with six it is zero, so a larger spin here doesn't mean a larger real moment.", "Plutonium has no stable isotope, so this crystal is radioactive.", "With spin–orbit coupling a gap in r²SCAN+rVV10 is usually too narrow, so it needn't be nearer the real one than the gap without.", "r²SCAN+rVV10 can choose the wrong magnetic order, or give one to a crystal that really has none."], "caution": "Some of these results are doubtful; see the notes after them.", "structure": {"cell": {"a": 8.164, "c": 18.189}, "sites": [["In", "3a", 0, 0, 0], ["In", "3a", 0, 0, 0.4824], ["Ga", "3a", 0, 0, 0.2263], ["Pu", "3a", 0, 0, 0.7142], ["Br", "9b", -0.003, 0.4028, 0.4575], ["Br", "9b", 0.074, 0.6911, 0.281]], "relaxed_in": "r²SCAN+rVV10", "before_relaxation": {"source": "a calculated one from the Alexandria database", "space_group": "R3", "cell": {"a": 8.038, "c": 20.699}, "sites": [["In", "3a", 0, 0, 0], ["In", "3a", 0, 0, 0.4936], ["Ga", "3a", 0, 0, 0.2047], ["Pu", "3a", 0, 0, 0.6985], ["Br", "9b", 0.0046, 0.405, 0.4401], ["Br", "9b", 0.0749, 0.7065, 0.2766]]}}, "values": {"formation_energy_eV_per_atom": -1.118, "energy_above_hull_meV_per_atom": 86, "cohesive_energy_eV_per_atom": 3.21, "band_gap_eV": 1.05, "gap_is_direct": false, "least_direct_gap_eV": 1.07, "density_g_per_cm3": 4.85, "volume_Å3_per_atom": 35.0, "magnetic_order": "ferromagnetic", "kind_of_order_is_decided_in_this_method": false, "net_moment_μB_per_formula_unit": 5.0, "formation_energy_with_spin_orbit_eV_per_atom": -1.103, "band_gap_with_spin_orbit_eV": 0.89, "dimensions_of_bonding": 3, "is_polar": true, "nearest_neighbours_Å": {"Pu–Br": 2.87, "Ga–Br": 3.04, "In–Br": 3.27}, "neighbours": {"In1": "6 Br (3 at 3.28 and 3 at 3.34 Å)", "In2": "6 Br (3 at 3.27 and 3 at 3.33 Å)", "Ga": "6 Br (3 at 3.04 and 3 at 3.09 Å) [GaBr₆ octahedron, angles 79 to 110°]", "Pu": "6 Br at 2.87 Å [PuBr₆ octahedron, angles 84 to 98°]", "Br1": "1 Pu at 2.87 Å, 1 Ga at 3.09 Å and 2 In at 3.33 and 3.34 Å", "Br2": "1 Pu at 2.87 Å, 1 Ga at 3.04 Å and 2 In at 3.27 and 3.28 Å"}, "lowest_mixture_of_other_formulas": [{"formula": "PuBr3", "space_group": "C2/m", "share_of_atoms": 0.4, "formation_energy_eV_per_atom": -1.936, "structure_is_from": "the Materials Project"}, {"formula": "InBr", "space_group": "Cmcm", "share_of_atoms": 0.3, "formation_energy_eV_per_atom": -0.741, "structure_is_from": "the Materials Project"}, {"formula": "InGaBr3", "space_group": "P2_1/c", "share_of_atoms": 0.25, "formation_energy_eV_per_atom": -0.829, "structure_is_from": "OQMD"}, {"formula": "Ga", "share_of_atoms": 0.05}], "energy_above_that_mixture_meV_per_atom": 86}, "notes_on_the_results": {"notes": ["Through its 6 Br, In1 shares a face with 1 Ga, edges with 3 Pu, and corners with 6 In (In–Br–In 109 to 124°) and 3 Ga. Through its 6 Br, In2 shares a face with 1 Pu, edges with 3 Ga, and corners with 6 In (In–Br–In 109 to 124°) and 3 Pu. Through its 6 Br, Ga shares a face with 1 In, edges with 3 In, and corners with 3 In and 6 Pu. Through its 6 Br, Pu shares a face with 1 In, edges with 3 In, and corners with 3 In and 6 Ga.", "The formation energy is relative to fcc In, α-Ga, distorted δ-Pu (not its usual form, antiferromagnetic in r²SCAN+rVV10, unlike the real metal) and solid Br₂.", "The magnetic order is undecided, since the lowest states are too close to rank with confidence.", "A distortion to a lower symmetry strains the crystal by up to 0.9% and shifts atoms by up to 0.07 Å, which is averaged out in the structure that is given. Before that averaging, Pu has 6 Br (3 at 2.86, 1 at 2.87 and 2 at 2.88 Å).", "The band gap is indirect, from Γ to the zone-boundary point k = (0, 0.5, 1). Both edges of the gap belong to the majority spin. The least direct gap within one spin lies at the zone-boundary point k = (0, 0.5, 1). r²SCAN puts the filled 5f levels of plutonium too high and the empty ones too low, so the real gap may be much wider than r²SCAN's, as it was by 1.5 to 2 eV in our tests of three dioxides. Here k is in the reciprocal axes of the conventional cell."]}, "run_times": {"relaxation_and_ground_state": ["The learned potential PET-OMat, first guess at the structure, which DFT may not use (10 atoms): 9 s on 4 vCPUs (Intel Xeon).", "r²SCAN+rVV10 single point, 2 runs (10 atoms, spin-polarised): 37 s (4×4×4 k-mesh, light settings) and 63 s (3×3×3 k-mesh) on 4 vCPUs (AMD EPYC).", "r²SCAN+rVV10 single point, 10 runs (spin-polarised): from 17 s (10 atoms, 4×4×4 k-mesh, light settings) to 5.2 min (10 atoms, 5×5×5 k-mesh) on 16 vCPUs (Intel Xeon), summing to 20 min.", "r²SCAN+rVV10 relaxation, 13 runs (spin-polarised): from 43 s (10 atoms, 4×4×4 k-mesh, 2 steps) to 71 min (20 atoms, 64 k-points, 12 steps) on 16 vCPUs, summing to 5.9 h.", "r²SCAN+rVV10 single point with band energies, 3 runs (10 atoms, spin-polarised): from 1.9 min (3×3×3 k-mesh, bands at 18 k-points) to 9.7 min (5×5×5 k-mesh, bands at 127 k-points) on 16 vCPUs (Intel Xeon), summing to 18 min.", "r²SCAN+rVV10+SOC single point with band energies, 2 runs (10 atoms, 3×3×3 k-mesh): 3.6 min (bands at 18 k-points) and 19 min (with a search for the band edges over many further k-points) on 16 vCPUs.", "Together these used 111 vCPU-hours."]}}